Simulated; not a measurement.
{"formula": "Tl3TaS4", "space_group": "I-43m", "property": "Seebeck coefficient against doping and temperature", "of": {"carriers": "holes"}, "method": {"name": "Boltzmann equation at a constant relaxation time, on r²SCAN's bands with spin–orbit coupling and without rVV10", "program": "The DFT code and BoltzTraP2 26.3.1", "known_error": "In our only tests with gaps over 1 eV in r²SCAN, on three oxides and TiCoSb, whose gaps reach 2.2 eV, it fell short of all 14 measured coefficients, typically by a third."}, "notes": ["BoltzTraP2 interpolated the bands from 96 k-points that symmetry leaves distinct, and misses further points near the edges by about 3 meV.", "Each mass is that of one parabolic band with as many holes and the same conductivity or Seebeck coefficient.", "While one sign of carrier conducts, the coefficient depends on how the relaxation time changes with energy, and not on its length. The second set of values has scattering in proportion to the density of states, which in doped crystals missed measurements by more, nearly always falling short, and sometimes had the wrong sign.", "Doping only moves the Fermi level in the static crystal's bands, which is crude at 10²¹ per cm³. Phonon drag and polarons are left out, and whether the crystal can be so doped or so heated isn't calculated.", "The remaining notes are on the crystal's structure and ground state.", "The gap in r²SCAN+rVV10 is typically 20 to 30% too narrow, by our tests.", "With spin–orbit coupling a gap in r²SCAN+rVV10 is usually too narrow, so it needn't be nearer the real one than the gap without."], "caution": "Some of these results are doubtful; see the notes after them.", "values": {"net_doping_per_cm3": [1e+18, 1e+19, 1e+20, 1e+21], "seebeck_coefficient_microvolt_per_K": {"300 K": [678, 479, 284, 107], "600 K": [753, 555, 357, 165], "900 K": [797, 599, 401, 206]}, "seebeck_coefficient_with_scattering_by_density_of_states_microvolt_per_K": {"300 K": [623, 425, 231, 62], "600 K": [703, 505, 308, 118], "900 K": [753, 554, 356, 164]}, "conductivity_over_relaxation_time_1e18_per_ohm_m_s": {"300 K": [0.024, 0.24, 2.3, 21], "600 K": [0.018, 0.18, 1.8, 16], "900 K": [0.014, 0.14, 1.3, 12]}, "fermi_level_below_the_valence_band_top_eV": {"300 K": [-0.14, -0.08, -0.02, 0.07], "600 K": [-0.34, -0.22, -0.1, 0.03], "900 K": [-0.57, -0.39, -0.21, -0.02]}, "conductivity_mass_in_electron_masses": {"300 K": [1.2, 1.2, 1.2, 1.4], "600 K": [1.6, 1.6, 1.6, 1.8], "900 K": [2.1, 2.1, 2.1, 2.3]}, "seebeck_mass_in_electron_masses": {"300 K": [4.2, 4.2, 4.2, 3.9], "600 K": [3.7, 3.7, 3.7, 3.5], "900 K": [3.5, 3.5, 3.5, 3.4]}, "highest_power_factor_over_relaxation_time_1e10_W_per_m_K2_s": {"300 K": 27, "600 K": 43, "900 K": 52}, "doping_at_that_power_factor_per_cm3": {"300 K": 5e+20, "600 K": 8e+20, "900 K": 1e+21}, "seebeck_coefficient_at_that_power_factor_microvolt_per_K": {"300 K": 159, "600 K": 181, "900 K": 206}, "gap_of_these_bands_eV": 2.28}, "structure": {"cell": {"a": 7.652}, "sites": [["Tl", "6b", 0, 0.5, 0.5], ["Ta", "2a", 0, 0, 0], ["S", "8c", 0.1718, 0.1718, 0.1718]], "relaxed_in": "r²SCAN+rVV10", "starting_structure": "a measured one from the Crystallography Open Database"}, "ground_state": {"method": "r²SCAN+rVV10", "program": "dft", "energy_above_hull_meV_per_atom": 0, "magnetic_order": "none"}, "notes_on_the_results": {"notes": ["The bands have a gap of 2.28 eV, against a gap of 2.85 eV without spin–orbit coupling.", "Within 0.3 eV of their top, the valence bands have maxima at N (6 valleys), at a point near k = (0.69, 0.14, 0.14) (one valley, in one spin–orbit branch, 0.20 eV lower), at a point near k = (0.74, 0.26, 0.25) (one valley, in one spin–orbit branch, 0.21 eV lower) and at H (one valley, shared by 3 bands of one spin, 0.29 eV lower). Here k is in the reciprocal axes of the conventional cell. Valleys with a barrier of under 15 meV between them count as one. Where the coupling parts the spins, a valley that is named for a point may lie beside it.", "The highest power factor is sought among the dopings of 10¹⁷ to 10²¹ per cm³ that give the coefficient the carriers' own sign, and leave the Fermi level within 0.5 eV of the gap. At 900 K it is still rising at one of those limits."]}, "run_times": {"this_property": ["r²SCAN single point, 2 runs (8 atoms): 9 s (6×6×6 k-mesh) and 11 s (4×4×4 k-mesh) on 4 vCPUs.", "r²SCAN single point with band energies, 3 runs (8 atoms, 4×4×4 k-mesh): from 6 s (bands at 32 k-points) to 16 s (bands at 25 k-points) on 4 vCPUs, summing to 32 s.", "r²SCAN+SOC single point with band energies, 3 runs (8 atoms, 4×4×4 k-mesh): from 9 s (bands at 16 k-points) to 16 s (bands at 41 k-points) on 16 vCPUs (AMD EPYC), summing to 40 s.", "BoltzTraP2, band interpolation and Boltzmann transport (8 atoms, 18 bands, 96 irreducible k-points): 8 s on 4 vCPUs (AMD EPYC).", "BoltzTraP2, band interpolation and search for valleys (8 atoms, 18 bands, 96 irreducible k-points): 3 s on 4 vCPUs (AMD EPYC).", "Together these used 15 vCPU-minutes."]}}